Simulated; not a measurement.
{"formula": "K2Zr(AsO4)2", "space_group": "P-3", "property": "Bader charges", "method": {"name": "r²SCAN, with Bader's analysis of the density", "program": "our DFT code", "known_error": "In our tests on over 100 crystals, our DFT code's and VASP's mean charges of an element differed by 0.01 e in the median, and by about 0.3 e at most, in perchlorates, where our DFT code's match a calculation with all the electrons."}, "notes": ["A Bader charge is not an oxidation state: in a salt it's usually smaller, and in an alloy it also counts how the atoms share the space.", "Our own script averages the atoms' charges, and gives any maximum of the density on a bond between two like atoms of a non-metal or metalloid to those atoms.", "The remaining notes are on the crystal's structure and ground state.", "The gap in r²SCAN is typically 20 to 30% too narrow, by our tests."], "values": {"mean_charges_e": {"K": 0.89, "Zr": 2.79, "As": 2.84, "O": -1.28}, "mean_basin_volumes_Å3": {"K": 20.7, "Zr": 10.1, "As": 7.7, "O": 17.4}}, "structure": {"cell": {"a": 5.281, "c": 9.32}, "sites": [["K", "2d", "1/3", "2/3", 0.3518], ["Zr", "1a", 0, 0, 0], ["As", "2d", "1/3", "2/3", 0.8084], ["O", "2d", "1/3", "2/3", 0.6304], ["O", "6g", 0.0546, 0.3447, 0.8687]], "relaxed_in": "r²SCAN", "starting_structure": "a calculated one, made by putting other elements into a structure from the Materials Project or the Crystallography Open Database and relaxing it with the learned potential PET-OMat"}, "ground_state": {"method": "r²SCAN", "program": "our DFT code", "energy_above_hull_meV_per_atom": 0, "magnetic_order": "none"}, "notes_on_the_results": {"notes": ["The basins leave out 8% of the cell, where the density is under 0.001 electrons per bohr³."]}, "run_times": {"this_property": ["Our DFT code, r²SCAN single point with Bader charges (13 atoms, 196 k-points): 20 s on 4 vCPUs (Intel Xeon)."]}}